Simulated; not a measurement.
{"formula": "BiGaTeCl4", "space_group": "I-4", "property": "core-level binding energy in X-ray photoemission", "of": {"line": "Ga 2p3/2"}, "method": {"name": "HSE06 without the valence electrons' spin–orbit coupling, with a core electron taken out of one atom in a supercell of 28 atoms, and the valence electrons relaxed (ΔSCF)", "program": "dft", "known_error": "In our tests without moments, this calculation in HSE06 put 15 measured lines of elements past Ti too low by 0.4 to 2.8 eV, so only differences between one element's crystals should be set against measurements."}, "notes": ["The hole leaves the supercell charged. The DFT code adds 0.52 eV for its periodic images, with the electrons' permittivity of 4.1 to 4.2 that it gives in r²SCAN.", "Counted from the valence band's top, an energy tells as much of that top as of the atom's charge, and a spectrum that is counted from the Fermi level would lie higher.", "The energies are the calculation's own, with no measured line to set their scale. In the supercell, the DFT code's search for a lower state of the electrons was off. Satellites, vibrations and surfaces are left out.", "The remaining notes are on the crystal's structure and ground state.", "Without spin–orbit coupling, the gap in r²SCAN+rVV10 of a compound of Pb, Bi or Po can be far wider than the real one, as it is in PbTe and Bi₂Te₃.", "With spin–orbit coupling a gap in r²SCAN+rVV10 is usually too narrow, so it needn't be nearer the real one than the gap without."], "caution": "The crystal's structure or ground state is in some doubt; see the notes after the results.", "values": {"binding_energy_from_the_valence_band_top_eV": 1114.04, "counted_from": "the valence band's top"}, "structure": {"cell": {"a": 12.229, "c": 11.464}, "sites": [["Bi", "8g", 0.0579, 0.165, 0.1243], ["Ga", "8g", 0.0722, 0.3007, 0.4581], ["Te", "8g", 0.0553, 0.1582, 0.8611], ["Cl", "8g", 0.0483, 0.1348, 0.3869], ["Cl", "8g", 0.0805, 0.6307, 0.5168], ["Cl", "8g", 0.1111, 0.6488, 0.1877], ["Cl", "8g", 0.1862, 0.2949, 0.6054]], "relaxed_in": "r²SCAN+rVV10", "starting_structure": "a guess, made by putting other elements into another crystal's structure, and relaxing or resizing it with learned potentials"}, "ground_state": {"method": "r²SCAN+rVV10", "program": "dft", "energy_above_hull_meV_per_atom": 0, "magnetic_order": "none"}, "notes_on_the_results": {"notes": ["The same calculation in plain r²SCAN gives 1119.74 eV. Part of that difference is the core's own, and alike in all of the element's crystals.", "The remaining notes are on the crystal's structure and ground state.", "The ground state's band edges weren't searched for again with spin–orbit coupling, so its gap with that may be too wide."]}, "run_times": {"this_property": ["HSE06 single point (28 atoms, 4 k-points): 49 s on 16 vCPUs (Intel Xeon).", "r²SCAN DFPT permittivity and Born charges with their ground state (28 atoms, 3×3×3 k-mesh, further k-points of its own for the field's response): 85 s on 16 vCPUs (Intel Xeon).", "pydefect, image-charge correction: 2 s on 4 vCPUs (AMD EPYC).", "HSE06 ΔSCF core-level binding energy from a ground state and a spin-polarised core-hole run (28 atoms, 4 k-points): 12 min on 16 vCPUs (Intel Xeon).", "r²SCAN+rVV10 single point (28 atoms, 4 k-points): 24 s on 4 vCPUs (Intel Xeon).", "r²SCAN single point (28 atoms, 4 k-points): 12 s on 4 vCPUs (Intel Xeon).", "r²SCAN ΔSCF core-level binding energy from a ground state and a spin-polarised core-hole run (28 atoms, 4 k-points): 64 s on 16 vCPUs (Intel Xeon).", "Together these used 4.2 vCPU-hours."]}}